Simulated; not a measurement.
{"formula": "AuIrI4", "space_group": "C2/c", "property": "relaxed structure and formation energy", "method": {"name": "r²SCAN+rVV10", "program": "our DFT code", "known_error": "On layered crystals in our tests, it missed measured formation enthalpies by 0.08 eV per atom and volumes by 1.9% on average. Its competing phases and elements may have used any of our builds. Put on one zero, their energies agreed within 0.13 meV per atom in nine of ten, but about one magnetic run in fifty ended in another state."}, "notes": ["A learned potential took the relaxation's first steps, and DFT finished it. No distortion of lower symmetry was looked for, except any that an order of spins or orbitals brings, so the crystal may be unstable against one.", "The values with spin–orbit coupling rest on a further run, with no atom moved. All the others leave it out. In our tests on six compounds, our DFT code and VASP differed by 0.01 eV per atom on average in the coupling's effect on the formation energy.", "The hull is built from a list of measured and predicted phases of these elements, in the same method. Most of those were relaxed by a learned potential and then loosely by DFT, which in a few left the potential's cell as it was.", "In our tests the cohesive energies of 22 transition metals missed by 0.4 eV per atom on average, and a compound carries its elements' errors in proportion.", "A label such as I1 counts that element's sites, in the structure's order.", "The formation energy is relative to fcc Au, fcc Ir and solid I₂.", "Our list of phases has no other structure of this formula, so none was compared.", "In our tests on compounds of Rh, Ir, Pd, Pt or Au with oxygen or a halogen, the gap in r²SCAN+rVV10 was typically 30 to 50% narrower than HSE06's, which may itself be too wide."], "structure": {"cell": {"a": 7, "b": 19.226, "c": 6.79, "beta": 99.61}, "sites": [["Au", "4e", 0, 0.1588, 0.25], ["Ir", "4e", 0, 0.5517, 0.25], ["I", "8f", 0.2156, 0.4541, 0.462], ["I", "8f", 0.2191, 0.3474, 0.95]], "relaxed_in": "r²SCAN+rVV10", "before_relaxation": {"source": "a calculated one from the Alexandria database", "space_group": "C2/c", "cell": {"a": 7.507, "b": 19.654, "c": 6.96, "beta": 94.7}, "sites": [["Au", "4e", 0, 0.1456, 0.25], ["Ir", "4e", 0, 0.5499, 0.25], ["I", "8f", 0.1972, 0.4542, 0.4455], ["I", "8f", 0.2076, 0.3512, 0.9236]]}}, "values": {"formation_energy_eV_per_atom": -0.062, "energy_above_hull_meV_per_atom": 81, "cohesive_energy_eV_per_atom": 2.93, "band_gap_eV": 1.66, "gap_is_direct": false, "least_direct_gap_eV": 1.82, "density_g_per_cm3": 6.61, "volume_Å3_per_atom": 37.54, "magnetic_order": "none", "formation_energy_with_spin_orbit_eV_per_atom": -0.03, "band_gap_with_spin_orbit_eV": 1.59, "least_direct_gap_with_spin_orbit_eV": 1.75, "dimensions_of_bonding": 2, "is_polar": false, "nearest_neighbours_Å": {"Au–I": 2.57, "Ir–I": 2.66}, "neighbours": {"Au": "4 I (2 at 2.57 and 2 at 3.35 Å, the nearest two 175° apart) [AuI₄, with angles of 81, 95, 99 and 175°]", "Ir": "6 I (2 at 2.66, 2 at 2.67 and 2 at 2.70 Å) [IrI₆ octahedron, angles 85 to 93°]", "I1": "2 Ir at 2.66 and 2.67 Å (95° apart) and 1 Au at 3.35 Å", "I2": "1 Au at 2.57 Å and 1 Ir at 2.70 Å (Au–I–Ir 101°)"}, "shortest_distances_of_other_pairs_Å": {"Ir–Ir": 3.93}, "lowest_mixture_of_other_formulas": [{"formula": "IrI3", "space_group": "Fddd", "share_of_atoms": 0.667, "formation_energy_eV_per_atom": -0.198, "structure_is_by_analogy": true}, {"formula": "AuI3", "space_group": "P2_1/c", "share_of_atoms": 0.222, "formation_energy_eV_per_atom": -0.049, "structure_is_by_analogy": true}, {"formula": "Au", "share_of_atoms": 0.111}], "energy_above_that_mixture_meV_per_atom": 81}, "notes_on_the_results": {"notes": ["Through its 4 I, Au shares edges with 2 Ir, and corners with 2 Ir. Through its 6 I, Ir shares edges with 2 Au and 2 Ir, and corners with 2 Au.", "The strongest bonds, judged by their lengths, form layers, and the shortest contact between those is I–I at 3.82 Å.", "No moments survive from a start with parallel spins.", "The band gap is indirect, from a point near k = (0.06, 0, −0.46) to a point near k = (0.04, 1, −0.13). The least direct gap lies at a point near k = (0.06, 0, −0.39). Here k is in the reciprocal axes of the conventional cell."]}, "run_times": {"relaxation_and_ground_state": ["The learned potential PET-MAD, first guess at the structure, which DFT may not use (12 atoms): 11 s on 4 vCPUs (Intel Xeon).", "Our DFT code, r²SCAN+rVV10 single point, 2 runs (12 atoms): 7 s (15 k-points) and 53 s (24 k-points, spin-polarised) on 4 vCPUs (Intel Xeon).", "Our DFT code, r²SCAN+rVV10 relaxation, 2 runs (12 atoms): 8 s (108 k-points, 2 steps) and 21 s (24 k-points, 9 steps) on 16 vCPUs.", "Our DFT code, r²SCAN+rVV10 single point with band energies, 3 runs (12 atoms, 24 k-points): from 7 s (bands at 81 k-points) to 27 s (bands at 55 k-points) on 16 vCPUs, summing to 56 s.", "Our DFT code, r²SCAN+rVV10+SOC single point with band energies (12 atoms, 15 k-points, bands at 15 k-points): 20 s on 16 vCPUs (Intel Xeon).", "Together these used 33 vCPU-minutes."]}}